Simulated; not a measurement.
{"material": "A free film of rutile (P4₂/mnm) TiO2 with (101) faces, 6 layers of cations thick, in a 2×1 cell, at its crystal's own lattice, with 1 × (O replaced by 2 F) on each face of the cell", "series": ["A free film of rutile (P4₂/mnm) TiO2 with (101) faces, 6 layers of cations thick, in a 2×1 cell, at its crystal's own lattice, with both faces ended alike. What changes is the ending.", "A free film of a compound in the phase rutile (P4₂/mnm) with (101) faces, 6 layers of cations thick, in a 2×1 cell, at its crystal's own lattice, with 1 × (O replaced by 2 F) on each face of the cell. What changes is the compound.", "A free film of rutile (P4₂/mnm) TiO2 with (101) faces, 6 layers of cations thick, in a 2×1 cell, at its crystal's own lattice, with n × (O replaced by 2 F) on each face of the cell. What changes is the number n."], "method": "Plane-wave PAW DFT in VASP 6.6.1, with static nuclei and a 600 eV cutoff, on a neutral periodic film of Ti24O46F4 with 14 Å of vacuum and a dipole correction. It was cut from the crystal's r²SCAN+rVV10 structure (indexed on a cell of 4.584, 4.584 and 2.951 Å at 90.0°, 90.0° and 90.0°), with a face of 9.168 × 5.451 Å at 90.0°. Energies are on a 1×2 k-mesh that is shifted off Γ. Levels are on a 2×2 one with Γ, which can miss a band's edge, and so are HSE06's energies, as differences from r²SCAN+rVV10's. One-shot HSE06 is HSE06's energy and levels on r²SCAN+rVV10's orbitals, without self-consistency. There is no vibrational energy, substrate or electrode. The learned potential PET-MAD, with an electrostatic term of ours, relaxed 429 arrangements of a face on 1 cut of the crystal, with the inside held, and then 48 whole films. It also relaxed 3 starts made from the forms that like films take at another thickness or strain, in a smaller cell or in a like compound. With steps from PET-MAD, r²SCAN+rVV10 relaxed 4 structures, and this is the lowest that keeps the phase. The others ended +0.06, +0.08 and +0.11 eV from it. No larger cell was searched, and no other phase unless this film or a like one fell into it. Its cations were cut only as they can be in the face's smallest cell. Every atom was free, with no symmetry. The other functionals' values are single points on that structure and on its crystal's. By our own marks, a film keeps its phase if at most a twentieth of its middle layers' bonds break, as few are new, and as vectors they lie within 0.35 Å of the crystal's on average. A bond that moves by over 1.2 Å counts as broken.", "known_errors": ["We have no measured energy for this sort of ending.", "The crystals' ionisation energies in HSE06, one-shot or self-consistent, against 9 from photoemission on oxides and GaN: 7% off on average (our mark is 10%), and 3 are too large in size; the changes between them are 71% off (mark 50%), and 24 of 27 go the right way. This missed our marks.", "A search with twice the effort, from another seed, found a lower form, by over 0.02 J/m², in 3 of 34 films with an ending or moved ions that keep their phase. The largest gain was 0.09 J/m², or 8% of their mean surface energy.", "The records give the forms so found, but a film with no such start may have missed as much.", "In PBEsol, Quantum ESPRESSO's energies for each area differ from VASP's by 1.1% on average, in 82 of our bare films.", "On average over the 83 of our bare TiO2 films that had both, one-shot HSE06 differs from self-consistent HSE06 by 1.2% in the energy for each area, -0.04 eV (-0.4%) in the ionisation energy and +0.40 eV (+10.1%) in the gap.", "All these functionals put the anatase, brookite and α-PbO₂-type crystals under rutile, but calorimetry has the first two 27 and 7 meV per cation over it (Ranade et al., 2002), so comparisons of TiO2's phases are biased against rutile."], "thickness_at_the_crystal's_density_nm": 1.49, "r²SCAN+rVV10_phase": "Of the 72 bonds that its middle has as cut, it has broken 0, and it has made 0 new. As vectors they lie 0.10 Å from the crystal's. The coordination there is 5.9. So it keeps its phase.", "energies": {"about": "The film's energy over that of its crystal and the gases, for the area of its two faces, so it's their mean. The cell takes up 4 HF and gives off 2 H2O, as free molecules at 0 K.", "surface_energy_J_per_m2": {"r²SCAN+rVV10": 0.762, "r²SCAN": 0.557, "PBEsol": 0.517, "LDA": 0.678, "one-shot HSE06": 0.481, "spread_as_percent_of_the_main_value": 37}, "the_compound's_usual_phase": "rutile (P4₂/mnm)", "the_film's_energy_over_that_phase's_crystal_and_the_gases_meV_per_cation": {"r²SCAN+rVV10": 198.0, "r²SCAN": 144.9, "PBEsol": 134.4, "LDA": 176.2, "one-shot HSE06": 125.1}, "coverage": "2.00 × (O replaced by 2 F) per nm²", "energy_of_the_change_from_the_bare_film_eV": {"for": "each (O replaced by 2 F)", "r²SCAN+rVV10": -2.187, "r²SCAN": -2.126, "PBEsol": -1.907, "LDA": -2.14, "one-shot HSE06": -1.942, "methods_agree_on_the_sign": "yes"}}, "r²SCAN+rVV10_stress": {"about": "The film's stress beyond its crystal's, as the mean of its two faces. It's positive where a face would shrink, and x is along the cell's first axis.", "surface_stress_N_per_m": {"xx": -0.02, "yy": 0.18, "xy": -0.03}}, "levels_eV": {"the_top's_vacuum_over_the_bottom's": {"r²SCAN+rVV10": -0.01, "r²SCAN": -0.01, "PBEsol": -0.01, "LDA": -0.01}, "about_the_edges": "Against the vacuum beside each face. The film's own edges are its last filled and first empty levels, wherever in the film they lie. The crystal's edges are those of the bulk, placed by the mean potential at the middle layers' cations, so they leave out surface states and confinement.", "the_film's_own_edges": {"r²SCAN+rVV10": {"top": {"ionisation_energy": 7.73, "electron_affinity": 5.32}, "bottom": {"ionisation_energy": 7.74, "electron_affinity": 5.33}, "gap": 2.41}, "one-shot HSE06": {"top": {"ionisation_energy": 8.43, "electron_affinity": 4.42}, "bottom": {"ionisation_energy": 8.43, "electron_affinity": 4.42}, "gap": 4.01}}, "the_crystal's_edges": {"r²SCAN+rVV10": {"top": {"ionisation_energy": 7.65, "electron_affinity": 5.45}, "bottom": {"ionisation_energy": 7.65, "electron_affinity": 5.45}, "gap": 2.2}, "one-shot HSE06": {"top": {"ionisation_energy": 8.34, "electron_affinity": 4.53}, "bottom": {"ionisation_energy": 8.34, "electron_affinity": 4.54}, "gap": 3.81}}, "change_in_the_crystal's_ionisation_energy_from_the_bare_film_as_the_faces'_mean": {"r²SCAN+rVV10": 0.76, "one-shot HSE06": 0.76, "methods_agree_on_the_sign": "yes"}}, "r²SCAN+rVV10_structure": {"about": "Coordinations are Hoppe's effective ones, with their weighted bond lengths. An anion's charge is Bader's, with its hydrogens'. A face's anions are those down to 1.2 Å under its outer layer of cations.", "space_group_within_0.05_A": "P1", "its_cut_leaves_two_like_faces": true, "the_crystal": {"coordination": 6.0, "bond_A": 1.954, "bader_charge_e": 2.37, "anions": ["8 O on 3 cations at 1.95 Å, -1.18 e"]}, "layers_of_cations_from_the_top": {"coordination": [4.5, 5.7, 5.9, 5.9, 5.7, 4.5], "bond_A": [1.873, 1.942, 1.95, 1.95, 1.942, 1.873], "bader_charge_e": [2.32, 2.35, 2.36, 2.36, 2.35, 2.32]}, "spacings_between_them_A": [2.399, 2.541, 2.441, 2.542, 2.398], "their_changes_from_the_crystal's_percent": [-3.3, 2.4, -1.6, 2.5, -3.4], "each_face's_anions_and_any_foreign_ones_inside": {"top": ["1 F on 1 cation at 1.77 Å, -0.61 e", "1 F on 2 cations at 2.02 Å, -0.74 e", "3 O on 2 cations at 1.82 Å, -1.07 e", "4 O on 3 cations at 1.99 Å, -1.20 e"], "bottom": ["1 F on 1 cation at 1.77 Å, -0.61 e", "1 F on 2 cations at 2.02 Å, -0.74 e", "3 O on 2 cations at 1.82 Å, -1.07 e", "4 O on 3 cations at 1.99 Å, -1.20 e"]}, "cell_A": [[9.168, 0.0, 0.0], [0.0, 5.451, 0.0], [0.0, 0.0, 29.7]], "fractional_positions": {"F": "0.8450 0.3955 0.7650; 0.5905 0.2165 0.7327; 0.3406 0.6795 0.2674; 0.5953 0.4993 0.2350", "O": "0.1413 0.7090 0.7332; 0.6424 0.7220 0.7330; 0.1164 0.2074 0.7326; 0.8468 0.1365 0.6859; 0.4017 0.6526 0.6849; 0.8990 0.6460 0.6837; 0.3524 0.1503 0.6834; 0.6503 0.4180 0.6520; 0.1004 0.9269 0.6505; 0.1511 0.4275 0.6495; 0.6003 0.9185 0.6487; 0.9025 0.3539 0.6006; 0.8485 0.8566 0.6002; 0.3483 0.8491 0.6001; 0.4031 0.3484 0.5992; 0.5988 0.6291 0.5680; 0.1534 0.1306 0.5676; 0.0962 0.6319 0.5675; 0.6530 0.1323 0.5672; 0.3493 0.5612 0.5170; 0.8485 0.5593 0.5167; 0.9029 0.0606 0.5166; 0.4026 0.0610 0.5161; 0.0995 0.3359 0.4840; 0.6527 0.8361 0.4839; 0.1532 0.8359 0.4838; 0.5988 0.3366 0.4828; 0.9039 0.7673 0.4329; 0.4031 0.7632 0.4328; 0.8471 0.2658 0.4328; 0.3483 0.2669 0.4321; 0.1526 0.5474 0.4012; 0.0983 0.0481 0.4002; 0.5987 0.0399 0.4000; 0.6528 0.5434 0.3996; 0.3504 0.9783 0.3515; 0.9012 0.4694 0.3508; 0.8504 0.9696 0.3499; 0.4003 0.4790 0.3481; 0.1029 0.7463 0.3171; 0.6495 0.2507 0.3165; 0.1522 0.2439 0.3153; 0.5972 0.7598 0.3141; 0.8667 0.6900 0.2677; 0.3929 0.1739 0.2674; 0.8920 0.1880 0.2672", "Ti": "0.7529 0.4674 0.7144; 0.0264 0.9519 0.7077; 0.2266 0.4524 0.7056; 0.5154 0.9259 0.7026; 0.7620 0.1478 0.6302; 0.2650 0.1282 0.6270; 0.9885 0.6403 0.6252; 0.5009 0.6111 0.6246; 0.2464 0.8522 0.5425; 0.7459 0.8599 0.5424; 0.0080 0.3466 0.5412; 0.5096 0.3416 0.5388; 0.2577 0.5525 0.4607; 0.7602 0.5522 0.4601; 0.9968 0.0477 0.4582; 0.4957 0.0352 0.4572; 0.7391 0.2595 0.3754; 0.2507 0.2854 0.3750; 0.0144 0.7705 0.3734; 0.5130 0.7481 0.3699; 0.2659 0.9695 0.2976; 0.9766 0.4458 0.2947; 0.7765 0.9458 0.2927; 0.5038 0.4286 0.2858"}}, "run_times": ["a crystal's r²SCAN+rVV10 relaxation in VASP, with steps from PET-MAD (6 atoms): 218 s on 8 vCPUs (AMD EPYC).", "a search of the faces with the learned potential PET-MAD, 5 runs (36 to 74 atoms): 163 to 365 s each on 16 vCPUs (AMD EPYC, Intel Xeon).", "a film's r²SCAN+rVV10 relaxation in VASP, with steps from PET-MAD, 8 runs (36 to 74 atoms): 621 to 2,367 s each on 16 vCPUs (AMD EPYC, Intel Xeon).", "relaxations with the learned potential PET-MAD, 3 runs (36 to 74 atoms): 23 to 44 s each on 8 vCPUs (AMD EPYC, Intel Xeon).", "a film's single points in VASP, in r²SCAN+rVV10, r²SCAN, PBEsol and the LDA, with Bader's charges by critic2, 2 runs (36 to 74 atoms): 928 to 2,544 s each on 16 vCPUs (AMD EPYC).", "a film's one-shot HSE06 single point in VASP, after one in r²SCAN+rVV10 (74 atoms): 2,166 s on 32 vCPUs (Intel Xeon).", "a crystal's single points in VASP, in r²SCAN+rVV10, r²SCAN, PBEsol and the LDA, with Bader's charges by critic2, 3 runs (6 to 12 atoms): 161 to 269 s each on 8 vCPUs (AMD EPYC).", "a crystal's one-shot HSE06 single point in VASP, after one in r²SCAN+rVV10, 3 runs (6 to 12 atoms): 209 to 368 s each on 8 vCPUs (AMD EPYC).", "a film's one-shot HSE06 single point in VASP, after one in r²SCAN+rVV10 (36 atoms): 725 s on 16 vCPUs (AMD EPYC).", "a film's HSE06 single point in VASP, after one in r²SCAN+rVV10 (36 atoms): 5,758 s on 32 vCPUs (Intel Xeon).", "a crystal's HSE06 single point in VASP, after one in r²SCAN+rVV10 (6 atoms): 2,402 s on 16 vCPUs (AMD EPYC).", "a molecule's r²SCAN+rVV10 relaxation in VASP, and its single points in the other functionals, 2 runs (2 to 3 atoms): 457 to 496 s each on 16 vCPUs (AMD EPYC)."]}